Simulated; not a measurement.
{"formula": "Y8FeAg2", "space_group": "C2/m", "property": "magnetic ground state among collinear orders", "method": {"name": "r²SCAN", "program": "dft", "known_error": "On metals of V to Ni other than oxides and halides in our tests, it told rightly whether a magnet has a net moment or is an antiferromagnet in 82 of 96, made strong magnets' net moments 14% too large on average, and gave moments to 13 of 22 that have no magnetic order. Its competing phases and elements may have used any of our builds. Put on one zero, their energies agreed within 0.13 meV per atom in nine of ten, but about one magnetic run in fifty ended in another state."}, "notes": ["The moments are spins alone, and a site's is that within a sphere whose radius is about 0.4 of its atom's shortest bond.", "A label such as Y1 counts that element's sites, in the structure's order.", "r²SCAN puts the magnetic metals Cr, Fe and Co too low in energy beside many of their compounds, so one that has been made can seem unstable, most of all where that element is among its competing phases.", "Plain r²SCAN's moments in the antiferromagnetic metals that we tested were about right where the measured ones are large, but 1 to 2 μB too high where those are about 2 μB or less. Plain r²SCAN also gives moments, small or large, to many metals that have no magnetic order."], "caution": "Some of these results are doubtful; see the notes after them.", "structure": {"cell": {"a": 17.591, "b": 5.249, "c": 6.933, "beta": 109.01}, "sites": [["Y", "4i", 0.0915, 0, 0.4401], ["Y", "4i", 0.1645, 0, 0.9685], ["Y", "4i", 0.304, 0, 0.6929], ["Y", "4i", 0.4706, 0, 0.2108], ["Fe", "2a", 0, 0, 0], ["Ag", "4i", 0.3171, 0, 0.29]], "relaxed_in": "r²SCAN", "starting_structure": "a guess, made by putting other elements into a known structure and scaling its cell"}, "values": {"magnetic_order": "antiferromagnetic", "kind_of_order_is_decided_in_this_method": true, "net_moment_μB_per_formula_unit": 0.0, "site_moments_μB": {"Y1": [0.1, -0.1], "Y2": [0.09, -0.09], "Y3": [0.03, -0.03], "Y4": [0.06, -0.06], "Fe": [2.71, -2.71]}, "list_of_orders": [{"order": "the ground state's order (spins opposed in all of the Fe–Fe pairs at 5.25 Å, all at 6.92 Å and half at 9.18 Å)", "energy_meV_per_magnetic_atom": -12.5}, {"order": "parallel spins", "energy_meV_per_magnetic_atom": 0}, {"order": "spins opposed in none of the Fe–Fe pairs at 5.25 Å, none at 6.92 Å and all at 9.18 Å", "energy_meV_per_magnetic_atom": 3.7}, {"order": "spins opposed in all of the Fe–Fe pairs at 5.25 Å, none at 6.92 Å and half at 9.18 Å", "energy_meV_per_magnetic_atom": 10.8}]}, "ground_state": {"method": "r²SCAN", "program": "dft", "energy_above_hull_meV_per_atom": 70}, "notes_on_the_results": {"notes": ["By their coarse meshes of k-points, the list's energies can be several meV off.", "Spins are opposed in all of the Fe–Fe pairs at 5.25 Å and in all at 6.93 Å. The spins form alternating (1 1 −1) layers, 4.2 Å apart.", "This is the lowest state found from seven collinear starts. The list's distances and energies, per Fe, are from rougher runs with fewer k-points, on the structure relaxed from parallel spins. With the two compared states relaxed and with the full k-points, this state lies 15.2 meV per Fe below parallel spins. The list leaves out further states, from +13.6 up."]}}